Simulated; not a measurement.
{"formula": "LiMnBr3", "space_group": "P2_1/m", "property": "refractive index and optical absorption", "method": {"name": "r²SCAN+U+rVV10 by independent particles, moved to HSE06's gap, without excitons, local fields, phonons or spin–orbit coupling", "program": "dft", "known_error": "We have no test on magnets, and in our tests on 54 other crystals with direct gaps over 1.2 eV, it missed the refractive index measured below the gap by 3% on average."}, "notes": ["In a magnet one shift for all transitions is crude, and those within an ion's own shell, which colour many such crystals, are missing. Its magnetic order, with its orbitals, has less symmetry than the given structure, and so adds to any difference between polarisations. Domains, or warmth, would average that part out. Local fields would lower the index and the absorption most for light polarised perpendicular to its layers. In our tests on four layered semiconductors, that index less the one within the layers was 0.2 to 0.6 too high, so a large birefringence may be half the real one, and a small one many times too small or of the wrong sign.", "The onsets share the error of HSE06's gap. We have no test on such salts of divalent manganese, and in our tests on ten ionic halides without moments, to which it gave 4 to 6 eV, HSE06 was 1.1 to 2.6 eV narrower than the measured band gap.", "The remaining notes are on the crystal's structure and ground state.", "In our tests on five chlorides and bromides, the gap in r²SCAN with a U was up to 1.5 eV too narrow.", "r²SCAN+U+rVV10 can choose the wrong magnetic order, or give one to a crystal that really has none."], "caution": "The crystal's structure or ground state is in some doubt; see the notes after the results.", "structure": {"cell": {"a": 6.812, "b": 3.917, "c": 9.41, "beta": 90.28}, "sites": [["Li", "2e", -0.0775, 0.25, 0.2826], ["Mn", "2e", 0.5856, 0.25, 0.6895], ["Br", "2e", 0.2647, 0.25, 0.4996], ["Br", "2e", 0.5814, 0.25, 0.1712], ["Br", "2e", 0.9104, 0.25, 0.8271]], "relaxed_in": "r²SCAN+U+rVV10 (U = 1.7 eV on Mn)", "starting_structure": "a calculated one from the Alexandria database"}, "values": {"refractive_index_at_long_wavelengths": 1.88, "electronic_permittivity": 3.53, "refractive_index_at_589_nm": 1.92, "refractive_index_at_589_nm_by_polarisation": {"at 28° from c": 1.91, "at 29° from a": 1.93, "at 5° from b": 1.93}, "birefringence_at_long_wavelengths": 0.021, "birefringence_at_589_nm": 0.023, "abbe_number": 31, "onset_of_direct_absorption_at_1_per_μm_eV": 4.92, "onset_above_band_gap_eV": 0.24, "onset_of_direct_absorption_at_10_per_μm_eV": 5.58, "direct_absorption_at_589_nm_per_μm": 0, "efficiency_of_an_ideal_solar_cell_0.5_μm_thick_by_direct_absorption_percent": 0.0}, "ground_state": {"method": "r²SCAN+U+rVV10", "program": "dft", "energy_above_hull_meV_per_atom": 38, "magnetic_order": "antiferromagnetic"}, "notes_on_the_results": {"notes": ["Every transition is moved up by 0.72 eV, which makes the least direct gap 4.88 eV, as in HSE06. The band gap in HSE06 is 4.68 eV, and without phonons nothing is absorbed between the two.", "The transition across r²SCAN+U+rVV10's least direct gap is weak: its Kane energy 2|p|²/m is 0.08 eV, as a mean over polarisations. The first transition at that point whose mean Kane energy is 1 eV or more lies 1.18 eV higher.", "Some polarisation reaches 1 per μm at 4.88 eV, and at 5.09 eV all of them do, a spread of 0.21 eV. The first polarisation lies at 11° from b and the last at 30° from a, 81° apart.", "Up to 12 eV, the mean ε₂, smoothed by 0.1 eV, has peaks of 5.2 at 7.7 eV and 4.9 at 10.9 eV.", "The remaining notes are on the crystal's structure and ground state.", "The crystal's relaxation moved far from the starting structure."]}, "run_times": {"this_property": ["HSE06 single point with band energies (20 atoms, 12 k-points, bands at 8 k-points, spin-polarised): 91 s on 16 vCPUs (Intel Xeon).", "r²SCAN+U+rVV10 single point with independent-particle optics (20 atoms, 72 k-points, 36-point k-mesh for the optics, 190 bands, k·p interpolation between the k-points, spin-polarised): 2.0 min on 16 vCPUs (Intel Xeon).", "r²SCAN+U+rVV10 single point with independent-particle optics (20 atoms, 72 k-points, 1 k-point for the optics, 66 empty bands, spin-polarised): 61 s on 16 vCPUs (Intel Xeon).", "Together these used 73 vCPU-minutes."]}}